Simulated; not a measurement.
{"formula": "Pd2TiIn", "space_group": "Fm-3m", "property": "relaxed structure and ground state", "method": {"name": "r²SCAN", "program": "VASP 6.6.1", "in_general": "The crystal is relaxed with density functional theory in VASP, a plane-wave PAW code, using r²SCAN, a meta-GGA functional, with spin. DFT starts from a learned potential's guess (PET-MAD or PET-OMat) where that lies near the starting structure, and from the starting structure too where the guess goes far. A few collinear magnetic orders are tried wherever a moment survives, and the relaxation keeps the starting symmetry unless such an order lowers it. All this is at 0 K, for perfectly ordered crystals, without zero-point energy, spin–orbit coupling, a Hubbard U or long-range dispersion forces. VASP gives the energies, forces and stresses, and our own optimiser moves the atoms and the cell, with the stress corrected for the finite cutoff."}, "structure": {"cell": {"a": 6.404}, "sites": [["Pd", "8c", 0.25, 0.25, 0.25], ["Ti", "4a", 0, 0, 0], ["In", "4b", 0.5, 0.5, 0.5]], "relaxed_in": "r²SCAN", "starting_structure": "a calculated one from the Materials Cloud three-dimensional crystals database, as copied in the data set Massive Atomic Diversity", "before_relaxation": {"space_group": "Fm-3m", "cell": {"a": 6.359}, "sites": [["Pd", "8c", 0.25, 0.25, 0.25], ["Ti", "4a", 0, 0, 0], ["In", "4b", 0.5, 0.5, 0.5]]}}, "values": {"volume_Å3_per_atom": 16.42, "density_g_per_cm3": 9.5, "formation_energy_eV_per_atom": -0.62, "cohesive_energy_eV_per_atom": 4.43, "band_gap_eV": 0.0, "magnetic_order": "none"}, "notes_on_the_results": {"notes": ["Relaxed Pd₂TiIn: space group Fm-3m, 4 atoms in the primitive cell, 16.42 Å³ per atom, 9.50 g/cm³", "Neighbours: Pd has 4 Ti at 2.77 Å, 4 In at 2.77 Å and 6 Pd at 3.20 Å. Ti has 8 Pd at 2.77 Å and 6 In at 3.20 Å. In has 8 Pd at 2.77 Å and 6 Ti at 3.20 Å.", "Formation energy: −0.620 eV per atom, from fcc Pd (space group Fm-3m, ferromagnetic in r²SCAN, unlike the real metal; the moments lower it by about 10 meV per atom), ω-Ti (space group P6/mmm, lower in r²SCAN than its usual form) and tetragonal In (space group I4/mmm).", "Cohesive energy: 4.43 eV per atom, from free atoms. The elements' own are Pd 4.09, Ti 4.67, In 2.40. These all leave out spin–orbit coupling, which usually lowers a free atom's energy more than a bound one's, and so would probably lower the crystal's cohesive energy by up to about 0.06 eV per atom.", "Magnetism: no moments. No lower state came from starting with parallel spins. The first, coarse run had moments, which died in the relaxation.", "Band gap (r²SCAN): none, so it is a metal. The density of states at the Fermi level, averaged over about 0.1 eV, is 0.85 per eV per atom."]}, "run_times": {"this_calculation": ["VASP, r²SCAN single point, 3 runs (4 atoms, light settings): from 44 s (7×7×7 k-mesh) to 98 s (7×7×7 k-mesh, spin-polarised) on 4 vCPUs (AMD EPYC), summing to 3.2 min.", "The learned potential PET-OMat, finite-difference Hessian to precondition DFT's relaxation, 3 runs (4 atoms): 6 to 7 s each on 4 vCPUs (Intel Xeon), summing to 20 s.", "VASP, r²SCAN relaxation, 2 runs (4 atoms, 7×7×7 k-mesh, spin-polarised): 2.1 min (1 step) and 3.7 min (2 steps) on 4 vCPUs (AMD EPYC).", "VASP, r²SCAN relaxation (4 atoms, 12×12×12 k-mesh, 2 steps): 1.8 min on 16 vCPUs (AMD EPYC).", "VASP, r²SCAN single point with band energies (4 atoms, 9×9×9 k-mesh, bands at 72 k-points): 2.7 min on 4 vCPUs (AMD EPYC).", "Together these used 76 vCPU-minutes."]}}